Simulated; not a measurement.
{"material": "amorphous In₈Ga₅Te₈₇", "nominal_atomic_percent": {"Ga": 5.0, "In": 8.0, "Te": 87.0}, "how_its_cells_were_made": "A learned potential (a NEP) cooled 6 melts of about 100 atoms (starting temperature 1200 K) at 0.7 K/ps, under 0.3 GPa, and another, PET-MAD, annealed them. VASP, in r²SCAN+rVV10 without spin, then relaxed each glass's atoms and volume at 0 K. The melts were cooled under a load, which was chosen to bring six trial glasses near their measured densities. So fast a quench leaves more disorder than a real glass has, and the composition may really crystallise or unmix.", "cells": 6, "density": {"method": "The volume that VASP's r²SCAN+rVV10 gave after the learned potential's quench.", "known_error": "It was about 4% under the measured density in 32 chalcogenide glasses and films.", "g_per_cm3": 5.73}, "thermal_conductivity": {"method": "Calculated by the harmonic theory of Allen and Feldman, in r²SCAN+rVV10 without spin, by our plane-wave PAW DFT code. That relaxed each cell's atoms again at its volume, to 0.003 eV/Å, and found its force constants by perturbation theory, at 420 eV and Γ. They were interpolated to 4×4×4 wavevectors. The long-ranged forces of the Born charges are left out in every cell, and the levels there are smeared by 0.05 eV. A mode's diffusivity sums its couplings to the others by the heat flux, and we gave that sum's delta function a Gaussian's standard deviation of 0.25 to 0.28 meV, which is four spacings of the lower half of the modes. The modes have Bose–Einstein statistics, and the structure is frozen at every temperature. Anharmonicity, the long free paths of sound waves, any electrons' heat and a film's interfaces are left out.", "known_error": "It usually reads low, and it failed its check on changes. For about 35 chalcogenide glasses and films at room temperature, it gave a median of about 0.75 of the measured value, and 0.6 to 1.15 for eight in ten. Most bulk selenides read about 0.7, as did Ge₂Sb₂Te₅, the best-measured film, while one laboratory's films and two Te-rich glasses mostly read high. It followed the changes among bulk Ge–Ga–Se glasses, but among like tellurides it did worse than assuming none. Other temperatures are unchecked, and many such glasses soften or crystallise below 600 K.", "numerical_tests": "In tests on about ten chalcogenide cells, another k-point moved the value at 300 K by up to 4%, and the recommended 500 eV by about 1% at most. Leaving out the Born charges' forces lowered it by 2 to 6%. VASP's force constants, with our own sum, gave 7% more in one cell. Twice the atoms moved GeSe₂'s by −1 ± 3%.", "cautions": ["Some of these results are doubtful; see the notes after them."], "at_300_k_w_per_m_k": 0.132, "its_standard_error_over_the_cells": 0.003, "by_cell_at_300_k_w_per_m_k": {"1": 0.121, "2": 0.13, "3": 0.133, "4": 0.136, "5": 0.127, "6": 0.144}, "thermal_diffusivity_at_300_k_mm2_per_s": 0.117, "by_temperature_w_per_m_k": {"100 K": 0.125, "150 K": 0.129, "200 K": 0.131, "250 K": 0.132, "300 K": 0.132, "400 K": 0.132, "500 K": 0.133, "600 K": 0.133}, "notes_on_the_results": {"cautions": ["In cells 3 and 4, some interpolated modes away from Γ are imaginary, and are left out.", "Cell 6: Its response to a field was very uneven, or off by over 10% by the program's estimate, so it was run again without the field."]}}, "minimum_thermal_conductivity": {"method": "Cahill and Pohl's formula, for comparison, with the speeds of sound from Voigt's averages of VASP's r²SCAN+rVV10 elastic constants. For those a learned potential proposed how the ions follow a strain.", "known_error": "It reads high. For about 35 chalcogenides, the value at 300 K was a median 1.3 times the measured one, and 1.1 to 2.1 for eight in ten. Such cells' Young's moduli average about 14% under the measured ones, so the speeds are probably a little low.", "longitudinal_and_transverse_speeds_km_per_s": [2.24, 1.2], "at_300_k_w_per_m_k": 0.24, "at_high_temperature_w_per_m_k": 0.24}, "thermodynamics": {"method": "Our harmonic sums over the same r²SCAN+rVV10 modes of our DFT code, at constant volume.", "known_error": "They weren't checked against measurements. They leave out anharmonicity, expansion, the glass transition and the configurational entropy.", "heat_capacity_j_per_g_k": {"100 K": 0.17, "150 K": 0.186, "200 K": 0.192, "250 K": 0.196, "300 K": 0.197, "400 K": 0.199, "500 K": 0.2, "600 K": 0.2}, "vibrational_entropy_at_300_k_j_per_k_and_mole_of_atoms": 50.5, "zero_point_energy_mev_per_atom": 17.1}, "vibrations": {"method": "Our sums over the same harmonic r²SCAN+rVV10 modes and Allen–Feldman diffusivities of our DFT code, with the cells pooled. A participation ratio is 1 where all atoms share a mode's energy equally.", "known_error": "They weren't checked against measurements. In four cells of various glasses, VASP's wavenumbers agreed within about 5 cm⁻¹ (root mean square). So small a cell describes the lowest band poorly, and overstates a localised mode's participation ratio.", "columns": ["per cent of the modes", "their mean diffusivity in mm²/s", "per cent of the conductivity at 300 K", "their mean participation ratio at Γ"], "by_wavenumber_per_cm": {"0 to 20": [3.8, 0.432, 14.2, 0.41], "20 to 40": [13.6, 0.25, 29.7, 0.5], "40 to 60": [17.1, 0.167, 25.0, 0.49], "60 to 80": [16.2, 0.12, 16.9, 0.43], "80 to 100": [9.7, 0.066, 5.6, 0.26], "100 to 120": [7.5, 0.038, 2.5, 0.17], "120 to 140": [9.1, 0.034, 2.6, 0.2], "140 to 160": [10.1, 0.029, 2.5, 0.17], "160 to 180": [7.8, 0.013, 0.8, 0.1], "180 to 200": [2.6, 0.006, 0.1, 0.05], "200 to 220": [1.7, 0.001, 0.0, 0.03], "220 to 240": [0.8, 0.001, 0.0, 0.02], "240 to 260": [0.1, 0.0, 0.0, 0.03]}}, "run_times": ["r²SCAN+rVV10 relaxation, perturbation theory and Allen–Feldman sums in our DFT code, 6 runs (97 to 104 atoms): 4,493 to 6,176 s each on 16 vCPUs (AMD EPYC).", "r²SCAN+rVV10 relaxation, perturbation theory with a field and Allen–Feldman sums in our DFT code (97 atoms): 5,988 s on 16 vCPUs (AMD EPYC)."]}